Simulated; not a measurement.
{"formula": "BaAuZnGe2", "space_group": "I-4m2", "property": "orbital make-up of the electronic states", "method": {"name": "r²SCAN, with Löwdin's projections of the states", "program": "our DFT code", "known_error": "In our tests on 61 crystals, our DFT code and VASP agreed within 0.05 eV on a centre and 1 point on a share nine times in ten, but another choice of orbitals often changes a share by 10 to 60% of itself, and typically moves a centre by 0.1 eV, or by 0.3 for an early metal's d and 0.7 for a metal's p."}, "notes": ["Our DFT code projects the states on free atoms' orbitals, made orthogonal by Löwdin's method, and our own script averages over energy, so counts and shares are approximate.", "A shell's centre is the mean energy of the middle 80% of its filled states, over all its element's atoms, and its marks are the means around their 10% and 90% points. Its count includes its share of the bonds, so a formally empty shell has one too.", "In our tests against measurement (in arXiv:1505.05245 and arXiv:2007.11150), r²SCAN put the d states of Zn and Cd 1.6 to 3.2 eV too high.", "Energies are from the Fermi level, and states are counted down to −12 eV, or −17 for Ba 5p, Zn 3d, Ge 4s and Ge 4p. A shell may have gaps between its marks, so its centre is a mean and needn't be a level. Weight in a distant band can pull a mark far out, and the centre too.", "Densities of states are of both spins, and are converged to about 5%, except beside narrow peaks and in dips. Those at the Fermi level are averaged over about 0.1 eV, so beside a steep edge they take in its tail.", "The rest of the states lies in shells that aren't named, such as most elements' outer s, or in no orbital, as between the atoms. Most metals' empty p shells aren't projected on, so their neighbours' counts and shares take in part of that weight.", "The empty d shell of Ba is projected on for the shares, and not for the counts.", "The d shell of Ba is wide enough to take in part of the neighbours' states, so its weight at the Fermi level can be too high.", "These states are calculated without spin–orbit coupling, which would split Au 5d and Ba 5p."], "structure": {"cell": {"a": 4.535, "c": 10.772}, "sites": [["Ba", "2a", 0, 0, 0], ["Au", "2c", 0, 0.5, 0.25], ["Zn", "2d", 0, 0.5, 0.75], ["Ge", "4e", 0, 0, 0.3783]], "relaxed_in": "r²SCAN", "starting_structure": "a calculated one from the Alexandria database"}, "values": {"filled_shells": {"Ba 5p": {"electrons_per_atom": 6.0, "centre_eV": -13.43, "lower_mark_eV": -13.7, "upper_mark_eV": -12.2}, "Au 5d": {"electrons_per_atom": 9.7, "centre_eV": -4.85, "lower_mark_eV": -5.8, "upper_mark_eV": -3.2}, "Zn 3d": {"electrons_per_atom": 10.0, "centre_eV": -7.51, "lower_mark_eV": -7.7, "upper_mark_eV": -7.3}, "Ge 4s": {"electrons_per_atom": 1.7, "centre_eV": -8.47, "lower_mark_eV": -10.4, "upper_mark_eV": -2.8}, "Ge 4p": {"electrons_per_atom": 3.5, "centre_eV": -2.85, "lower_mark_eV": -6.8, "upper_mark_eV": -0.6}}, "states_at_the_fermi_level_per_eV_per_atom": 0.29, "mean_states_per_eV_per_atom_in_ranges_from_the_fermi_level": {"−1.5 to 0 eV": 0.44, "−0.3 to 0 eV": 0.33, "0 to 0.3 eV": 0.25, "0 to 1.5 eV": 0.28}, "shares_at_the_fermi_level_percent": {"Ge 4p": 51, "Ba 5d": 23, "Au 5d": 7, "Ge 4s": 4, "Zn 3d": 1, "the rest": 14}, "states_at_the_fermi_level_per_eV_per_atom_of_its_element": {"Ba 5d": 0.34, "Au 5d": 0.11, "Zn 3d": 0.011, "Ge 4s": 0.026, "Ge 4p": 0.37}}, "ground_state": {"method": "r²SCAN", "program": "our DFT code", "energy_above_hull_meV_per_atom": 25, "magnetic_order": "none"}, "notes_on_the_results": {"notes": ["Within 1.5 eV of the Fermi level the density of states, per eV and atom and averaged over about 0.1 eV, is highest (0.68) at −1.20 eV. It stays above half of that from −2.03 to −0.23 eV, which reaches beyond those 1.5 eV. Within 1.5 eV of the Fermi level it is lowest (0.15) at +0.95 eV."]}, "run_times": {"this_property": ["Our DFT code, r²SCAN single point with density of states, 2 runs (5 atoms, 9×9×9 k-mesh, 16×16×16 k-mesh for the density of states): 70 to 74 s each on 4 vCPUs (AMD EPYC).", "Of these, the runs added for the analysis of the shells (methods run: r²SCAN) used 4.9 vCPU-minutes.", "Of these, the runs added for the analysis of the Fermi level (methods run: r²SCAN) used 4.7 vCPU-minutes.", "A calculation may also rest on runs that weren't added for it."]}}